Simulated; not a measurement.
{"formula": "Bi4(P2Se6)3", "space_group": "P-1", "property": "surface energy and band edges", "of": {"face": "(0 0 1)", "termination": "Se, with Se at 0.45 Å and 3 Se at 0.62 Å beneath it as cut"}, "method": {"name": "r²SCAN+rVV10 on a slab, with HSE06 for the band edges that are marked so", "program": "dft", "known_error": "In our tests on ten faces, ionisation energies were on average 0.4 eV off in HSE06 and 0.8 in r²SCAN, and up to 1.1 and 1.7 too low (MgO), and seven faces' affinities 0.3 and 0.4 eV off on average, and up to 0.9 and 1.2; the surface energy is untested."}, "notes": ["The cut breaks 2.4 Bi–Se (3.06 Å) bonds per nm², for the two new faces together.", "The slab is bare and stoichiometric. A learned potential (PET-OMat) chose its cut and starting positions, from which r²SCAN+rVV10 relaxed it, with its middle held. A reconstruction may have been missed.", "The remaining notes are on the crystal's structure and ground state.", "Without spin–orbit coupling, the gap in r²SCAN+rVV10 of a compound of Pb, Bi or Po can be far wider than the real one, as it is in PbTe and Bi₂Te₃.", "With spin–orbit coupling a gap in r²SCAN+rVV10 is usually too narrow, so it needn't be nearer the real one than the gap without."], "caution": "The crystal's structure or ground state is in some doubt; see the notes after the results.", "structure": {"cell": {"a": 6.796, "b": 12.261, "c": 17.899, "alpha": 93.81, "beta": 90.43, "gamma": 91.58}, "sites": [["Bi", "2i", 0.0211, 0.1001, 0.1128], ["Bi", "2i", 0.0664, 0.4673, 0.8108], ["Bi", "2i", 0.4317, 0.9721, 0.3103], ["Bi", "2i", 0.4704, 0.6053, 0.6158], ["P", "2i", 0.0525, 0.1647, 0.7716], ["P", "2i", 0.0611, 0.4894, 0.4423], ["P", "2i", 0.0732, 0.8248, 0.113], ["P", "2i", 0.4278, 0.4131, 0.1512], ["P", "2i", 0.4308, 0.0792, 0.4872], ["P", "2i", 0.4523, 0.7468, 0.8197], ["Se", "2i", 0.1168, 0.9888, 0.7494], ["Se", "2i", 0.1203, 0.3179, 0.4193], ["Se", "2i", 0.1432, 0.6553, 0.0835], ["Se", "2i", 0.155, 0.3782, 0.0861], ["Se", "2i", 0.1593, 0.4362, 0.6271], ["Se", "2i", 0.1725, 0.7771, 0.3009], ["Se", "2i", 0.1651, 0.0294, 0.4216], ["Se", "2i", 0.1677, 0.1043, 0.9519], ["Se", "2i", 0.1986, 0.7008, 0.7463], ["Se", "2i", 0.3009, 0.1887, 0.244], ["Se", "2i", 0.3144, 0.2706, 0.779], ["Se", "2i", 0.3273, 0.9396, 0.114], ["Se", "2i", 0.3344, 0.5949, 0.446], ["Se", "2i", 0.3514, 0.8501, 0.5869], ["Se", "2i", 0.3552, 0.5102, 0.9203], ["Se", "2i", 0.3643, 0.1668, 0.5938], ["Se", "2i", 0.3753, 0.5095, 0.258], ["Se", "2i", 0.3886, 0.8322, 0.9267]], "relaxed_in": "r²SCAN+rVV10", "starting_structure": "a measured one from the Crystallography Open Database", "slab": {"atoms": 112, "thickness_A": 35.7, "surface_cell": {"a": 6.8, "b": 12.26, "gamma": 91.6}}}, "values": {"surface_energy_J_per_m2": 0.2, "ionisation_energy_eV": 5.85, "electron_affinity_eV": 4.21, "ionisation_energy_hse06_eV": 6.11, "electron_affinity_hse06_eV": 4.07, "gap_at_face_eV": 1.64, "tensile_surface_stress_averaged_over_directions_N_per_m": 0.0, "outer_atoms_move_out_from_slab_middle_A": {"Se": 0.12}}, "ground_state": {"method": "r²SCAN+rVV10", "program": "dft", "energy_above_hull_meV_per_atom": 0, "magnetic_order": "none"}, "notes_on_the_results": {"notes": ["The values leave out spin–orbit coupling, which takes the crystal's gap from 1.64 to 1.25 eV, and can move both band edges.", "The remaining notes are on the crystal's structure and ground state.", "The ground state's band edges weren't searched for again with spin–orbit coupling, so its gap with that may be too wide."]}, "run_times": {"this_property": ["The learned potential PET-OMat, first guess at the structure, which DFT may not use (56 atoms): 15 s on 4 vCPUs (AMD EPYC).", "The learned potential PET-OMat, screening and relaxations of candidate slabs, 4 runs: from 3.8 min (at most 128 atoms, 1 face) to 8.6 min (at most 128 atoms, 14 faces) on 16 vCPUs, summing to 22 min.", "r²SCAN+rVV10 relaxation in a fixed cell (56 atoms, 6 k-points, cell with vacuum, 7 steps): 45 s on 16 vCPUs (AMD EPYC).", "r²SCAN+rVV10 single point, 2 runs (56 atoms): 4 s (6 k-points, cell with vacuum) and 4 s (12 k-points) on one H100 GPU.", "r²SCAN+rVV10 single point (56 atoms, 20 k-points): 2.5 min on 4 vCPUs (Intel Xeon 6975P-C).", "r²SCAN+rVV10 relaxation in a fixed cell, 7 runs (cell with vacuum): from 50 s (56 atoms, 3 k-points, 8 steps) to 11 min (112 atoms, 18 k-points, 6 steps) on 16 vCPUs (AMD EPYC), summing to 26 min.", "r²SCAN+rVV10 single point, 16 runs: from 16 s (56 atoms, 2 k-points, cell with vacuum) to 10 min (112 atoms, 32 k-points, cell with vacuum) on 16 vCPUs, summing to 48 min.", "r²SCAN+rVV10 single point with band energies, 5 runs: from 17 s (56 atoms, 6 k-points, bands at 1 k-point) to 14 min (112 atoms, 32 k-points, bands at 17 k-points, cell with vacuum) on 16 vCPUs, summing to 26 min.", "HSE06 single point with band energies (56 atoms, 4 k-points, bands at 3 k-points): 94 s on 32 vCPUs (AMD EPYC).", "HSE06 single point, 3 runs (cell with vacuum): from 53 s (56 atoms, 2 k-points) to 9.9 min (56 atoms, 6 k-points) on 16 vCPUs (AMD EPYC), summing to 15 min.", "Together these used 38 vCPU-hours and 7 s of an H100.", "These runs were for 4 cuts of its faces together."]}}